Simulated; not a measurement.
{"fragment": "CF2", "formula": "CF2", "face": "Rh(100)", "about": "Part of a network of reactions for the thermal atomic layer deposition of Rh on itself. The slab was cut from the crystal at rev-vdW-DF2's lattice (a = 3.811 Å), and is 7.6 Å thick, with its lowest 60% of atoms held. In rev-vdW-DF2 its surface energy is 14% above that of the lowest face that was tried, (111). In rev-vdW-DF2's tests of this slab with Cl, CO and an adatom, a finer k-mesh than the energies' moved an energy of adsorption by up to 0.01 eV (0.6%), a wider cell (where the site was the same) by 0.007 eV (0.4%), and more held layers by 0.02 eV (1.1%), where the percentages are of those energies' mean size.", "method": "Plane-wave PAW DFT. rev-vdW-DF2 made the structures and vibrations, from starts that learned potentials proposed, and r²SCAN+rVV10, optB88-vdW and RPBE are single points on those structures. optB88-vdW is close kin to rev-vdW-DF2, so their agreement shows little, and RPBE has no dispersion, so it binds large fragments too weakly. A star marks what is adsorbed. Each fragment is alone in its cell on a clean face, where a film that grows is crowded and rough. Energies are electronic, with no zero-point energy unless they say so. The slab is Rh80, with its lowest 48 atoms held, in a cell of 1.16 nm² by 22.5 Å, with a dipole correction. Its k-mesh is 2×2 shifted for structures and 3×3 for energies, which are extrapolated from a Gaussian smearing of 0.2 eV. Each energy had a search for lower electronic states. rev-vdW-DF2's also tested for a magnet, and the other methods have spin only where it found one. Free molecules and solids were relaxed in rev-vdW-DF2 too, in cells and meshes of their own, and each method has one cutoff for them and the slab. Atoms count as bonded within 1.22 times the sum of their covalent radii plus 0.1 Å, and hollows of different stacking aren't told apart. Wavenumbers are with the slab held still, so by the reduced mass the stretch of a bond to one of its atoms is too low, by up to about half where that atom is much the lighter.", "search": "The learned potential PET-MAD relaxed 112 starts, which were made by docking it at random sites. It then tried 64 changes to the lowest. Another learned potential relaxed 144 more starts. DFT relaxed 3 of the proposed structures.", "known_errors": ["Against 9 binding energies of H, O and small molecules on Ru, Rh and Ir, derived from measurements, the mean absolute error was 0.33 eV (29% of the mean size) in rev-vdW-DF2, 0.49 (43%) in r²SCAN+rVV10, 0.33 (29%) in optB88-vdW and 0.29 (25%) in RPBE. In rev-vdW-DF2, all of them were too strong. RPBE's error is mostly that of NH₃ and two alkanes, which it binds too weakly or not at all. In rev-vdW-DF2, 7 differences between them of over 0.2 eV (0.61 on average) were 25% off, and 100% had the right sign. So rev-vdW-DF2 missed our pass mark (0.2 eV and 25%, with differences under 50% off and 85% right in sign). Trends between faces are barely tested. No measured case had a halogen, a precursor or a large ligand, or was on Mo or a compound.", "A random 75 early fragments were searched again, about three times as hard and from another seed. In rev-vdW-DF2 that found a state over 0.1 eV lower (3% of a mean formation energy) in 6 of them, by at most 0.8 eV. The larger ones among them had had about 50 to 65 starts on PET-MAD, where later ones have 112."], "formation_energy_eV": {"reaction": "2 HF(g) + CH4(g) → CF2* + 3 H2(g)", "rev-vdW-DF2": 1.66, "r²SCAN+rVV10": 1.63, "optB88-vdW": 1.6, "RPBE": 2.39, "range": "0.79 eV, 43% of their mean size (0.06 eV without RPBE)", "signs": "agree"}, "in_rev-vdW-DF2": {"bonded": "C to 2 Rh", "bonds_to_the_slab_Å": {"C2–Rh(s)": [2.03, 2.03]}, "own_bonds_Å": {"F1–C2": 1.36, "C2–F3": 1.36}, "bader_charge_e": -0.31, "bader_charges_e": {"F1": -0.63, "C2": 0.95, "F3": -0.63}, "work_function_eV": {"clean": 5.37, "with_it": 5.54}, "d_band_centre_of_the_bonded_atoms_when_clean_eV": -1.69, "largest_move_of_a_slab_atom_Å": 0.09, "wavenumbers_cm-1": "51 136 144 250 259 468 593 944 1001", "poses_and_their_eV_above_it_on_the_structures_mesh": [["C to 2 Rh", 0.0], ["C to 1 Rh", 0.45]], "structure_Å": "F1 0.00 0.00 2.46; C2 0.00 -1.08 1.62; F3 0.00 -2.15 2.46; Rh(s) 1.33 -1.08 0.08; Rh(s) -1.33 -1.08 0.09"}, "run_times": ["a search for a fragment's poses with the learned potential PET-MAD (83 atoms): 602 s on 16 vCPUs (Intel Xeon).", "relaxations with a learned potential, and not DFT (83 atoms): 6 s on one shared H100.", "rev-vdW-DF2 relaxation of a slab, 4 runs (80 to 83 atoms): 57 to 351 s each on 16 vCPUs (AMD EPYC, Intel Xeon).", "rev-vdW-DF2 single point on a slab, with a search for lower electronic states, 3 runs (80 to 83 atoms): 26 to 832 s each on 16 vCPUs (AMD EPYC, Intel Xeon).", "r²SCAN+rVV10 single point on a slab, with a search for lower electronic states, 2 runs (80 to 83 atoms): 222 to 309 s each on 16 vCPUs (AMD EPYC, Intel Xeon).", "optB88-vdW single point on a slab, with a search for lower electronic states, 2 runs (80 to 83 atoms): 98 to 120 s each on 16 vCPUs (Intel Xeon).", "RPBE single point on a slab, with a search for lower electronic states, 2 runs (80 to 83 atoms): 41 to 56 s each on 16 vCPUs (AMD EPYC, Intel Xeon).", "rev-vdW-DF2 force constants of an adsorbate by finite differences in the DFT code (83 atoms): 307 s on 16 vCPUs (AMD EPYC)."]}